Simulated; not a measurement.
{"title": "The resistivity that dilute Pt adds to Au", "method": "Plane-wave PAW DFT in our DFT code, at 570 eV with a Fermi–Dirac smearing of 0.1 eV. In a small cell of 64 sites, r²SCAN relaxed each defect from one or more shaken starts with no symmetry, and the lowest end was searched for lower electronic and magnetic states in each functional but LAK, which is run without spin, and only where r²SCAN finds no moment. A moment that gains under 0.01 eV is dropped. That form, and up to two within 0.2 eV of it, were then relaxed with their symmetry held in a large cell of 216 sites at the crystal's own lattice, which chose between them. The resistivity is that of a lone defect in the infinite metal, to all orders in the large cell's self-consistent potential (on 4×4×4 k-points), and is averaged over its equivalent sites and orientations. One at.% is one defect for each 100 of the crystal's atoms. PBEsol, RPBE and LAK take the same structure, scaled to their own volume of the crystal. It's the cold, dilute limit, with no phonons, clusters or Kondo effect, and with no spin–orbit coupling unless that is named.", "our tests": "In our r²SCAN tests on about ten symmetric defects in six good metals, a denser mesh or a smearing of 0.04 eV changed the resistivity by at most 2%, and a cell of half the size by at most 4% (or 5% for one very weak scatterer). On 28 impurities' places, about twice as many fresh starts of the same kinds found nothing lower by more than about 0.01 eV, but other kinds of start often did. The functionals' spread is no bound on the error. Where H, B, C, N, O, F, P, S, Cl or Ar stands for a host atom, it was also searched from farther off that site. That found a lower form or pair at about one site in five, as their records say. Other guests had that search only in a few roomy hosts. About 600 of the searched sites also had a wider search in VASP, which led to a still lower form or pair at about 4% of them, so some of the rest probably have one too.", "lab check": "This method passed its lab check on elemental metals. The main method differed from the measured residual resistivities of 67 solutes and vacancies, in 12 elemental metals, by 30% on average, where our limit for passing is 35%. The 6 vacancies were off by a factor of 1.6 on average (5 too high), and the 12 solutes in cobalt by a factor of 1.6 on average (11 too low). The worst was a magnetic solute, too low by a factor of 4.9 in r²SCAN, but within a quarter in three other functionals. The main method differed from 6 less certain values, among them Ru's only two, by a factor of 2.3 on average. We found no measurement for Rh, Ir or a compound.", "host": {"formula": "Au", "structure": "fcc", "space group": "Fm-3m (225)", "a, b and c in r²SCAN, Å": [4.124, 4.124, 4.124]}, "defects": [{"defect": "Pt on the Au site", "the added resistivity in the dilute limit, in µΩ·cm per at.%, as a mean over directions": {"r²SCAN": 0.661, "PBEsol": 0.681, "RPBE": 0.686, "LAK": 0.634}, "the methods' range, as % of their mean": 8, "that resistivity from the small cell, in r²SCAN": {"relaxed": 0.611, "with the host's atoms left on their sites": 0.633, "relaxed, with spin–orbit coupling": 0.791}, "the relaxed defect, in r²SCAN": {"nearest atoms' distances from it, Å (and those of their sites in the perfect crystal)": ["12 Au at 2.89 (2.92)"], "largest move of a host atom, Å": 0.02, "swelling of the crystal at a fixed number of sites, Å³, from the stress": -2.8, "Bader charge, e": -0.12}, "search": {"starts": 1}, "doubts": ["Some of these results are doubtful; see the notes after them."], "notes_on_the_results": {"doubts": ["Spin–orbit coupling, which these values lack, raises the small cell's by 29%."]}}], "series": ["The resistivity of Pt in place of an atom in conductors for wiring", "The resistivity of foreign atoms on the Au site of Au"], "structures, in r²SCAN": {"crystal": {"primitive vectors, Å": [[0.0, 2.0622, 2.0622], [2.0622, 0.0, 2.0622], [2.0622, 2.0622, 0.0]], "atoms, Å": ["Au 0 0 0"], "supercell, in primitive vectors": [[6, 0, 0], [0, 6, 0], [0, 0, 6]]}, "Pt on the Au site": {"place in the crystal, Å": [0.0, 0.0, 0.0], "nearest atoms, from there": ["Pt 0 0 0", "Au 2.046 2.046 0", "Au -2.046 -2.046 0", "Au 2.046 0 2.046", "Au 0 -2.046 2.046", "Au -2.046 0 -2.046", "Au 0 2.046 -2.046", "Au 0 2.046 2.046", "Au -2.046 0 2.046", "Au -2.046 2.046 0", "Au 0 -2.046 -2.046", "Au 2.046 0 -2.046", "Au 2.046 -2.046 0", "Au 0 0 4.136", "Au 0 4.136 0", "Au -4.136 0 0", "Au 4.136 0 0", "Au 0 -4.136 0", "Au 0 0 -4.136"]}}, "run_times": ["r²SCAN relaxation of the perfect crystal in our DFT code (1 atoms): 6 s on 8 vCPUs (AMD EPYC).", "r²SCAN relaxations from several starts, without symmetry, in our DFT code (64 atoms): 804 s on 16 vCPUs (Intel Xeon).", "r²SCAN search for lower electronic states in our DFT code (64 atoms): 1,090 s on 16 vCPUs (Intel Xeon).", "PBEsol stresses of the perfect crystal, for its volume, in our DFT code (1 atoms): 8 s on 8 vCPUs (AMD EPYC).", "PBEsol search for lower electronic states in our DFT code (64 atoms): 187 s on 16 vCPUs (Intel Xeon 6975P-C).", "RPBE stresses of the perfect crystal, for its volume, in our DFT code (1 atoms): 7 s on 8 vCPUs (AMD EPYC).", "RPBE search for lower electronic states in our DFT code (64 atoms): 158 s on 16 vCPUs (AMD EPYC).", "r²SCAN relaxation in our DFT code (216 atoms): 196 s on 16 vCPUs (Intel Xeon 6975P-C).", "r²SCAN residual resistivity in our DFT code, in which at least one calculation stopped for want of memory: 801 s on 16 vCPUs (Intel Xeon).", "r²SCAN residual resistivity in our DFT code (216 atoms): 27 s on one H100.", "PBEsol residual resistivity in our DFT code, in which at least one calculation stopped for want of memory: 325 s on 16 vCPUs (AMD EPYC).", "PBEsol residual resistivity in our DFT code (216 atoms): 39 s on one H100.", "RPBE residual resistivity in our DFT code, in which at least one calculation stopped for want of memory: 195 s on 16 vCPUs (AMD EPYC).", "RPBE residual resistivity in our DFT code (216 atoms): 35 s on one H100.", "LAK stresses of the perfect crystal, for its volume, in our DFT code (1 atoms): 8 s on 8 vCPUs (AMD EPYC).", "LAK residual resistivity in our DFT code, in which at least one calculation stopped for want of memory: 180 s on 16 vCPUs (AMD EPYC).", "LAK residual resistivity in our DFT code (216 atoms): 51 s on one H100.", "r²SCAN residual resistivity in our DFT code, 2 runs (64 atoms): 80 to 92 s each on 16 vCPUs (AMD EPYC 9755, Intel Xeon).", "r²SCAN+SOC residual resistivity in our DFT code (64 atoms): 398 s on 16 vCPUs (Intel Xeon 6975P-C).", "r²SCAN single point on the perfect supercell in our DFT code, 2 runs (64 to 216 atoms): 9 to 58 s each on 16 vCPUs (AMD EPYC).", "PBEsol single point on the perfect supercell in our DFT code (216 atoms): 45 s on 16 vCPUs (AMD EPYC).", "RPBE single point on the perfect supercell in our DFT code (216 atoms): 45 s on 16 vCPUs (AMD EPYC).", "r²SCAN stresses of the perfect crystal, for its volume, in our DFT code (1 atoms): 6 s on 8 vCPUs (AMD EPYC)."]}